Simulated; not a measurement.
{"formula": "KLuS2", "space_group": "R-3m", "property": "band gap", "method": {"name": "HSE06, without phonons or spin–orbit coupling, but for the values that name the coupling", "program": "dft", "known_error": "In our tests on 150 semiconductors to which it gave 1 to 4 eV, HSE06 missed the measured gap by 0.3 eV on average, and was up to about 1 eV too narrow in ionic ones."}, "notes": ["Coordinates of k are in the reciprocal axes of the conventional cell."], "values": {"band_gap_eV": 3.32, "gap_type": "indirect", "valence_top_at": "Γ", "conduction_bottom_at": "zone-boundary point k = (0, 0.5, 1)", "least_direct_gap_eV": 4.26, "least_direct_gap_at": "zone-boundary point k = (0, 0.5, 1)", "band_gap_with_spin_orbit_eV": 3.27}, "structure": {"cell": {"a": 3.952, "c": 21.904}, "sites": [["K", "3a", 0, 0, 0], ["Lu", "3b", 0, 0, 0.5], ["S", "6c", 0, 0, 0.2331]], "relaxed_in": "r²SCAN", "starting_structure": "a measured one from the Crystallography Open Database"}, "measured": ["The measured optical gap is 4.03 eV, at room temperature, by photoluminescence excitation, on Eu-doped single-crystalline platelets, taken here to be of the form with space group R-3m (quoted by Jarý et al., Materials, 2015).", "A measured optical gap includes the effect of vibrations, which usually narrow it, by as much as 1 eV in the widest gaps. The exciton's binding lowers it too, and only some calculations include that. It can lie above a calculated one where the gap is indirect or forbidden, or where it is read from a Tauc plot, which depends on the kind of transition that is assumed."], "ground_state": {"method": "r²SCAN", "program": "dft", "energy_above_hull_meV_per_atom": 0, "band_gap_eV": 2.7, "magnetic_order": "none"}, "notes_on_the_results": {"notes": ["The gap with spin–orbit coupling is HSE06's, less the 0.05 eV that the coupling takes from the gap in r²SCAN on this structure."]}, "run_times": {"this_property": ["HSE06 single point with band energies (4 atoms, 108 k-points, bands at 3 k-points): 10 s on 16 vCPUs (AMD EPYC).", "r²SCAN+SOC single point with band energies (4 atoms, 108 k-points, with a search for the band edges over many further k-points): 7 s on 16 vCPUs (AMD EPYC).", "Together these used 4.5 vCPU-minutes.", "Of these, the runs added for a study of the band edges with spin–orbit coupling (methods run: r²SCAN+SOC) used 1.9 vCPU-minutes.", "A calculation may also rest on runs that weren't added for it."]}}